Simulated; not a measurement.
{"formula": "Na4Ti5O12", "space_group": "P-3", "property": "band gap", "method": {"name": "HSE06, without phonons or spin–orbit coupling, but for the values that name the coupling", "program": "dft"}, "caution": "The crystal's structure or ground state is in some doubt; see the notes after the results.", "structure": {"cell": {"a": 5.314, "c": 9.537}, "sites": [["Na", "2c", 0, 0, 0.3109], ["Na", "2d", "1/3", "2/3", 0.1012], ["Ti", "1a", 0, 0, 0], ["Ti", "2d", "1/3", "2/3", 0.4716], ["Ti", "2d", "1/3", "2/3", 0.783], ["O", "6g", 0.0157, 0.4288, 0.6223], ["O", "6g", 0.0976, 0.7654, 0.8788]], "relaxed_in": "r²SCAN", "starting_structure": "a calculated one from the Materials Project"}, "values": {"band_gap_eV": 4.21, "gap_type": "indirect", "valence_top_at": "M", "conduction_bottom_at": "A", "least_direct_gap_eV": 4.25, "least_direct_gap_at": "A", "band_gap_with_spin_orbit_eV": 4.2}, "ground_state": {"method": "r²SCAN", "program": "dft", "energy_above_hull_meV_per_atom": 0, "band_gap_eV": 3.05, "magnetic_order": "none"}, "notes_on_the_results": {"notes": ["The gap with spin–orbit coupling is HSE06's, less the 0.01 eV that the coupling takes from the gap in r²SCAN on this structure.", "The remaining notes are on the crystal's structure and ground state.", "Learned potentials relaxed some other structures of this formula and put them higher, and DFT didn't calculate them, so one may still be lower."], "on_the_method": {"known_error": "In our tests on 35 oxides of early transition metals to which it gave over 4 eV, HSE06's gap was always wider than the measured one, mostly an edge of absorption, by 1.0 eV on average."}}, "run_times": {"this_property": ["HSE06 single point with band energies (21 atoms, 32 k-points, bands at 1 k-point): 9 s on 16 vCPUs (Intel Xeon 6975P-C).", "r²SCAN+SOC single point with band energies (21 atoms, 48 k-points, with a search for the band edges over many further k-points): 25 s on 16 vCPUs (Intel Xeon).", "Together these used 9.1 vCPU-minutes.", "Of these, the runs added for a study of the band edges with spin–orbit coupling (methods run: r²SCAN+SOC) used 6.7 vCPU-minutes.", "A calculation may also rest on runs that weren't added for it."]}}